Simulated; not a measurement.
{"formula": "MgAl2O4", "space_group": "Fd-3m", "property": "the elastic constants, and the bulk, shear and Young's moduli", "method": {"name": "small strains, starting from the crystal as relaxed in vdW-DF-cx", "program": "VASP 6.6.1", "run_in": "vdW-DF-cx", "as_run": ["VASP strained the relaxed crystal, in vdW-DF-cx."], "in_general": "The cell is strained slightly along each independent direction, its atoms are relaxed, and the elastic constants are read from the stresses, in the ground state's own method and magnetic order. The moduli are Hill's means for a dense polycrystal at 0 K. They say how a perfect crystal gives at first, and nothing of when it yields or breaks. Our DFT code, VASP or ABINIT gives the forces and stresses, and our own scripts fit the constants to them. Outside our DFT code they also relax the atoms, and they correct VASP's stress for its cutoff."}, "notes": ["VASP strained the relaxed crystal, in vdW-DF-cx."], "structure": {"origin_choice": 2, "cell": {"a": 8.126}, "sites": [["Mg", "8a", 0.125, 0.125, 0.125], ["Al", "16d", 0.5, 0.5, 0.5], ["O", "32e", 0.2635, 0.2635, 0.2635]], "relaxed_in": "vdW-DF-cx", "starting_structure": "a measured one from the Crystallography Open Database"}, "values": {"bulk_modulus_in_GPa": 187, "shear_modulus_in_GPa": 98, "Young's_modulus_in_GPa": 250}, "notes_on_the_results": {"notes": ["Elastic constants in GPa (atoms relaxed under strains of about 1%): C₁₁ = 262, C₁₂ = 150, C₄₄ = 142.", "A polycrystal, by Hill's mean: bulk modulus 187 GPa, shear modulus 97.6 GPa, Young's modulus 250 GPa, Poisson's ratio 0.28."]}, "run_times": {"this_calculation": ["The learned potential PET-OMat, finite-difference Hessian to precondition DFT's relaxation, 3 runs (14 atoms): 7 to 10 s each on 4 vCPUs (AMD EPYC), summing to 25 s.", "VASP, vdW-DF-cx relaxation in a fixed cell for the elastic constants, 3 runs (14 atoms, 5×5×5 k-mesh): from 38 s (2 steps) to 2.0 min (3 steps) on 16 vCPUs, summing to 4.0 min.", "Together these used 65 vCPU-minutes."]}}